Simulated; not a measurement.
{"formula": "Hf4Sb3", "space_group": "I-43d", "property": "relaxed structure and formation energy", "method": {"name": "r²SCAN", "program": "dft", "known_error": "On compounds other than oxides and halides in our tests, it missed measured formation enthalpies by 0.06 eV per atom and volumes by 1.6% on average. Its competing phases and elements may have used any of our builds. Put on one zero, their energies agreed within 0.13 meV per atom in nine of ten, but about one magnetic run in fifty ended in another state."}, "notes": ["A learned potential took the relaxation's first steps, and DFT finished it. No distortion of lower symmetry was looked for, except any that an order of spins or orbitals brings, so the crystal may be unstable against one.", "The values with spin–orbit coupling rest on a further run, with no atom moved. All the others leave it out.", "The hull is built from a list of measured and predicted phases of these elements, in the same method. Most of those were relaxed by a learned potential and then loosely by DFT, which in a few left the potential's cell as it was.", "In our tests the cohesive energies of 22 transition metals missed by 0.4 eV per atom on average, and a compound carries its elements' errors in proportion.", "The states at the Fermi level are averaged over about 0.1 eV.", "The formation energy is relative to hcp Hf and rhombohedral Sb.", "Our list of phases has no other structure of this formula, so none was compared."], "structure": {"cell": {"a": 8.552}, "sites": [["Hf", "16c", 0.0806, 0.0806, 0.0806], ["Sb", "12a", 0.375, 0, 0.25]], "relaxed_in": "r²SCAN", "before_relaxation": {"source": "a guess, made by putting other elements into a structure that a learned potential had relaxed, and scaling its cell", "space_group": "I-43d", "cell": {"a": 8.593}, "sites": [["Hf", "16c", 0.0781, 0.0781, 0.0781], ["Sb", "12a", 0.375, 0, 0.25]]}}, "values": {"formation_energy_eV_per_atom": -0.518, "energy_above_hull_meV_per_atom": 67, "cohesive_energy_eV_per_atom": 5.24, "band_gap_eV": 0.0, "states_at_fermi_level_per_eV_per_atom": 0.65, "unenhanced_sommerfeld_coefficient_mJ_per_K2_per_mol_of_atoms": 1.53, "density_g_per_cm3": 11.46, "volume_Å3_per_atom": 22.34, "magnetic_order": "none", "formation_energy_with_spin_orbit_eV_per_atom": -0.522, "band_gap_with_spin_orbit_eV": 0.0, "states_at_fermi_level_with_spin_orbit_per_eV_per_atom": 0.67, "dimensions_of_bonding": 3, "is_polar": false, "nearest_neighbours_Å": {"Hf–Sb": 2.93}, "neighbours": {"Hf": "6 Sb (3 at 2.93 and 3 at 2.99 Å) and 5 Hf (3 at 3.21 and 2 at 3.70 Å)", "Sb": "8 Hf (4 at 2.93 and 4 at 2.99 Å)"}, "shortest_distances_of_other_pairs_Å": {"Sb–Sb": 4.0}, "lowest_mixture_of_other_formulas": [{"formula": "Hf5Sb3", "space_group": "I4/mcm", "share_of_atoms": 0.571, "formation_energy_eV_per_atom": -0.557, "structure_is_by_analogy": true}, {"formula": "HfSb", "space_group": "Cmcm", "share_of_atoms": 0.429, "formation_energy_eV_per_atom": -0.624, "structure_is_from": "the Materials Project"}], "energy_above_that_mixture_meV_per_atom": 67}, "notes_on_the_results": {"notes": ["No lower state came from starting with parallel or opposed spins. The first, coarse run had moments, which died in the relaxation."]}, "run_times": {"relaxation_and_ground_state": ["The learned potential PET-MAD, first guess at the structure, which DFT may not use (14 atoms): 16 s on 4 vCPUs (AMD EPYC).", "r²SCAN single point, 8 runs (14 atoms): from 18 s (108 k-points, light settings) to 42 s (7×7×7 k-mesh) on 4 vCPUs (Intel Xeon), summing to 3.9 min.", "r²SCAN single point, 4 runs (spin-polarised, light settings): from 15 s to 38 s (both of those: 28 atoms, 54 k-points) on 16 vCPUs (Intel Xeon), summing to 1.8 min.", "r²SCAN relaxation, 2 runs (14 atoms, 5×5×5 k-mesh, spin-polarised, 5 steps): 29 to 47 s each on 16 vCPUs (Intel Xeon).", "r²SCAN single point with band energies, 2 runs (14 atoms, 6×6×6 k-mesh, bands at 47 k-points): 17 to 18 s each on 16 vCPUs (Intel Xeon).", "r²SCAN single point with density of states (14 atoms, 4×4×4 k-mesh, 8×8×8 k-mesh for the density of states): 28 s on 4 vCPUs (Intel Xeon).", "r²SCAN+SOC single point with density of states (14 atoms, 4×4×4 k-mesh, 8×8×8 k-mesh for the density of states): 63 s on 16 vCPUs (Intel Xeon).", "Together these used 93 vCPU-minutes."]}}